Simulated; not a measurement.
{"formula": "ZnGaSnSb3", "space_group": "Imm2", "property": "dielectric response", "method": {"name": "r²SCAN perturbation theory for the field, and r²SCAN+rVV10 finite displacements for the vibrations, at 0 K", "program": "dft", "known_error": "In our tests against measurements, in r²SCAN, electronic permittivities were typically 5% off (81 crystals)."}, "notes": ["HSE06, or a U, can also open a gap in a crystal that is really a metal, and an insulator's response then doesn't apply to it.", "The remaining notes are on the crystal's structure and ground state.", "The ground state's two gaps alone don't show whether spin–orbit coupling has inverted the bands."], "caution": "The crystal's structure or ground state is in some doubt; see the notes after the results.", "structure": {"cell": {"a": 4.409, "b": 4.43, "c": 18.604}, "sites": [["Zn", "2a", 0, 0, 0], ["Ga", "2a", 0, 0, 0.3469], ["Sn", "2a", 0, 0, 0.6698], ["Sb", "2b", 0, 0.5, 0.265], ["Sb", "2b", 0, 0.5, 0.5769], ["Sb", "2b", 0, 0.5, 0.9253]], "relaxed_in": "r²SCAN+rVV10", "starting_structure": "a calculated one, made by putting other elements into a structure from the Materials Project or the Crystallography Open Database and relaxing it with the learned potential PET-OMat"}, "values": {"static_permittivity": null, "electronic_permittivity": null, "ionic_permittivity": null, "refractive_index": null, "principal_refractive_indices": null, "birefringence": null, "reflectance_below_the_gap": null, "electronic_polarisability_Å3_per_formula_unit": null, "static_permittivity_tensor": null, "electronic_permittivity_tensor": null, "born_charges_e": null, "infrared_active_frequencies_cm-1": null, "permittivity_that_each_adds": null, "other_optical_frequencies_cm-1": null, "highest_polar_longitudinal_frequency_cm-1": null}, "ground_state": {"method": "r²SCAN+rVV10", "program": "dft", "energy_above_hull_meV_per_atom": 32, "magnetic_order": "none"}, "notes_on_the_results": {"notes": ["No permittivity is given. In r²SCAN+rVV10 the crystal has no gap, so it screens a steady field completely.", "The crystal has no gap in r²SCAN+rVV10, and a separate run found one of 0.32 eV in HSE06. Band gap in HSE06, with spin–orbit coupling: 0.12 eV, against 0.32 eV without it.", "The remaining notes are on the crystal's structure and ground state.", "The ground state's bands, in r²SCAN+rVV10, touch or overlap only slightly, and that functional can close a real gap."]}}